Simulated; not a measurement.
{"formula": "CaBiUO2", "space_group": "I4mm", "property": "relaxed structure and formation energy", "method": {"name": "r²SCAN", "program": "dft", "known_error": "On compounds of Pa to Cm in our tests, with or without rVV10, it missed over 50 measured formation enthalpies by 0.07 to 0.08 eV per atom and 147 volumes by 2.2% on average. Its competing phases and elements may have used any of our builds. Put on one zero, their energies agreed within 0.13 meV per atom in nine of ten, but about one magnetic run in fifty ended in another state."}, "notes": ["A learned potential took the relaxation's first steps, and DFT finished it. No distortion of lower symmetry was looked for, except any that an order of spins or orbitals brings, so the crystal may be unstable against one.", "The values with spin–orbit coupling rest on a further run, with no atom moved and the spins started along c. All the others leave it out. With Pa to Cm we haven't tested the coupling's effect on the formation energy against measurement, and it can differ much between functionals and between programs.", "The hull is built from a list of measured and predicted phases of these elements, in the same method. Most of those were relaxed by a learned potential and then loosely by DFT, which in a few left the potential's cell as it was.", "In our tests the cohesive energies of Th to Cm missed by up to 1 eV per atom.", "Without spin–orbit coupling, which lowers free atoms of Tl, Pb, Bi and Po, the cohesive energy is too high.", "The states at the Fermi level are averaged over about 0.1 eV.", "Our list of phases has no other structure of this formula, so none was compared.", "A partly filled 5f shell has several states in r²SCAN, and a calculation can end in one that is up to 0.1 eV per atom above the lowest, with another gap and another ranking of the magnetic orders. In our tests, r²SCAN's volumes for metals with moments on uranium ran from 4% too small to 7% too large.", "The moments on uranium are the spins alone, without the orbital moment, which opposes the spin and is usually as large or larger. The real moments on uranium, and their order, may be quite different, and in many such metals they vanish.", "Uranium has no stable isotope, so this crystal is radioactive.", "Without a U, r²SCAN can turn an insulating oxide or halide with moments into a metal.", "r²SCAN can give a metal moments that are too large, or that the real one lacks, and can choose the wrong order."], "caution": "Some of these results are doubtful; see the notes after them.", "values": {"formation_energy_eV_per_atom": -2.586, "energy_above_hull_meV_per_atom": 4, "cohesive_energy_eV_per_atom": 5.69, "band_gap_eV": 0.0, "states_at_fermi_level_per_eV_per_atom": 0.22, "unenhanced_sommerfeld_coefficient_mJ_per_K2_per_mol_of_atoms": 0.52, "density_g_per_cm3": 8.33, "volume_Å3_per_atom": 20.68, "magnetic_order": "ferromagnetic", "kind_of_order_is_decided_in_this_method": false, "net_moment_μB_per_formula_unit": 1.94, "formation_energy_with_spin_orbit_eV_per_atom": -2.605, "band_gap_with_spin_orbit_eV": 0.0, "states_at_fermi_level_with_spin_orbit_per_eV_per_atom": 0.32, "dimensions_of_bonding": 3, "is_polar": true, "nearest_neighbours_Å": {"U–O": 2.2, "Ca–O": 2.35, "Ca–Bi": 3.54}, "neighbours": {"Ca": "4 O at 2.35 Å and 4 Bi at 3.54 Å", "Bi": "4 Ca at 3.54 Å and 4 U at 3.57 Å", "U": "4 O at 2.20 Å and 4 Bi at 3.57 Å", "O": "2 U at 2.20 Å and 2 Ca at 2.35 Å"}, "shortest_distances_of_other_pairs_Å": {"Ca–U": 3.59, "Ca–Ca": 3.92, "Bi–Bi": 3.92, "U–U": 3.92}, "lowest_mixture_of_other_formulas": [{"formula": "UO2", "space_group": "Cmce", "share_of_atoms": 0.6, "formation_energy_eV_per_atom": -3.691, "structure_is_from": "our own calculations"}, {"formula": "CaBi", "space_group": "P6_3/mmc", "share_of_atoms": 0.4, "formation_energy_eV_per_atom": -0.939, "structure_is_by_analogy": true}], "energy_above_that_mixture_meV_per_atom": 4}, "structure": {"cell": {"a": 3.923, "c": 13.442}, "sites": [["Ca", "2a", 0, 0, 0], ["Bi", "2a", 0, 0, 0.3365], ["U", "2a", 0, 0, 0.6697], ["O", "4b", 0, 0.5, 0.0959]], "relaxed_in": "r²SCAN", "before_relaxation": {"source": "a calculated one from the Alexandria database", "space_group": "I4mm", "cell": {"a": 3.905, "c": 13.278}, "sites": [["Ca", "2a", 0, 0, 0], ["Bi", "2a", 0, 0, 0.3363], ["U", "2a", 0, 0, 0.6758], ["O", "4b", 0, 0.5, 0.1004]]}}, "notes_on_the_results": {"notes": ["Through its 4 O, Ca shares edges with 4 U, and corners with 4 Ca (Ca–O–Ca 113°). Through its 4 O, U shares edges with 4 Ca, and corners with 4 U (U–O–U 126°). That count leaves out Bi.", "The formation energy is relative to fcc Ca, rhombohedral Bi, α-U and O₂ molecules.", "The relaxed crystal is itself among the listed phases, one from Alexandria.", "The magnetic order is undecided, since the lowest states are too close to rank with confidence.", "A distortion to a lower symmetry strains the crystal by up to 0.2% and shifts atoms by up to 0.03 Å, which is averaged out in the structure that is given. Before that averaging, half of U has 4 O (2 at 2.20 and 2 at 2.23 Å) and half has 4 O (2 at 2.17 and 2 at 2.19 Å).", "Its electrons could fill whole bands, but these overlap the next by at least 1.36 eV. DFT can miss strong correlation in the 5f bands of uranium, so the real states at the Fermi level may be quite different."]}, "run_times": {"relaxation_and_ground_state": ["The learned potential PET-OMat, first guess at the structure, which DFT may not use (5 atoms): 11 s on 4 vCPUs (AMD EPYC).", "r²SCAN single point, 15 runs: from 6 s (5 atoms, 128 k-points, spin-polarised, light settings) to 51 s (5 atoms, 1,600 k-points, spin-polarised) on 4 vCPUs, summing to 3.6 min.", "r²SCAN single point, 6 runs (spin-polarised): from 13 s (10 atoms, 288 k-points, light settings) to 4.1 min (20 atoms, 400 k-points) on 16 vCPUs, summing to 7.8 min.", "r²SCAN relaxation (5 atoms, 400 k-points, spin-polarised, 7 steps): 2.2 min on 4 vCPUs (AMD EPYC).", "r²SCAN relaxation (20 atoms, 120 k-points, spin-polarised, 11 steps): 25 min on 16 vCPUs (AMD EPYC).", "r²SCAN relaxation, 3 runs (20 atoms, spin-polarised): from 26 min (120 k-points, 9 steps) to 49 min (400 k-points, 5 steps) on 32 vCPUs (AMD EPYC), summing to 1.9 h.", "r²SCAN relaxation, with its SCF unconverged, 3 runs (20 atoms, spin-polarised): from 7.7 min (120 k-points) to 26 min (400 k-points) on 16 vCPUs (AMD EPYC), summing to 43 min.", "r²SCAN single point with band energies (10 atoms, 525 k-points, bands at 282 k-points, spin-polarised): 96 s on 16 vCPUs (AMD EPYC).", "r²SCAN single point with density of states (10 atoms, 96 k-points, 768-point k-mesh for the density of states, spin-polarised): 38 s on 16 vCPUs (AMD EPYC).", "r²SCAN+SOC single point with density of states (10 atoms, 96 k-points, 768-point k-mesh for the density of states): 2.3 min on 16 vCPUs (AMD EPYC).", "Together these used 81 vCPU-hours."]}}